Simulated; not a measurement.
{"material": "amorphous SiO₂/largely crystalline HfO₂ with an oxide layer of 75% Ge and 25% Be", "family": "dipole layers between amorphous silica and largely crystalline hafnia", "design": {"dopant": "Ge", "codopant": "Be", "share": 25}, "added_cations_1e14_per_cm2": {"Be": 1.81, "Ge": 5.44}, "method": "Learned potentials made this structure. NEP89 quenched the two films, and PET-MAD relaxed them, and then, with every mass set to 25 u, melted the middle of the stack at 5000 K, held it at 3200 K for 4.5 ps, cooled it to 1400 K in 9 ps and then to 100 K, and relaxed it. r²SCAN at 500 eV (PAW, Γ point, dipole correction) then relaxed it for up to 12 steps, towards 0.12 eV/Å. Atoms tagged 0 stayed where the potentials put them, and those tagged 2 moved as one body. The undoped stacks' and crystalline oxides' values were calculated beforehand in the DFT code, with the same PAW files. A threshold shift is the vacuum step of a blank, which is the same stack with a layer of HfO₂, less this stack's.", "check_against_measurements": "This method missed its check: for six elements, differences between mean shifts were 0.32 V off, where 0.25 was allowed and predicting no change gives 0.44. That supports a large change's direction, and not its size. The other quantities are unchecked. No measured shift was compared for Be. No measured shift was compared for Ge.", "limits": "There is no silicon channel, gate metal or fixed charge, and the layer was put at the interface by hand. The potentials have no explicit long-range electrostatics. PET-MAD's energies favour large dipoles more than r²SCAN's do, so it probably exaggerates differences between layers. The slab's free faces can set its gap. The melt's height is fixed by an assumed volume for each oxide, which the added thickness mostly repeats.", "note": "This is one small glass. Its step scatters from glass to glass by 0.6 to 1.2 V, depending on the layer, so only the mean of many is a prediction. A state's shares are as the DFT code divides it among the atoms, and another division would give other shares.", "zero_of_the_shifts": "The blank only adds HfO₂ to HfO₂, which should shift nothing, yet its vacuum step lies 0.26 ± 0.05 V from that of the stack with no layer, for an unknown cause. So the zero of these shifts is unsure by about that much, and those from the blank were mostly more negative than the measured ones. This layer's mean shift is negative from the blank and positive from the stack with no layer, so the calculation doesn't show which way it moves a threshold.", "threshold_shift_of_all_cells_V": {"mean": -0.013, "standard_error": 0.083, "cells": 125, "mean_from_the_stack_with_no_layer": 0.26}, "r2SCAN": {"vacuum_step_hafnia_less_silica_eV": -1.966, "slab_gap_eV": 4.108, "highest_filled_state_shares": {"Si": 0.0, "O": 0.95, "Hf": 0.05, "Ge": 0.0, "Be": 0.0}, "lowest_empty_state_shares": {"Si": 0.0, "O": 0.53, "Hf": 0.3, "Ge": 0.16, "Be": 0.0}, "threshold_shift_V": 0.35, "largest_force_left_eV_per_angstrom": 0.09, "dopants": {"Be": {"effective_coordination_number": 3.29, "oxygen_bond_angstrom": 1.592, "share_of_its_oxygens_on_Si": 0.4, "share_of_its_oxygens_on_Hf": 0.6}, "Ge": {"effective_coordination_number": 4.12, "oxygen_bond_angstrom": 1.768, "share_of_its_oxygens_on_Si": 0.25, "share_of_its_oxygens_on_Hf": 0.71}}, "Si_O_Si_bridges": 41, "oxygens_on_one_Si": 14, "O_O_bonds": 0}, "structure_from_the_learned_potentials": {"cell_angstrom": [10.5, 10.5, 29.0], "elements": "Si O Si O O O O O O Si O O O O Si Si O Si O Si O O O O Si O Si Si O O Si O O Si Si Si O O O Si O Si O O O Si Si Si Si O O O O O O O O O O O Si Si O O Si O O Si O O O O Hf O O O O O O O O O O O Hf Hf Hf O Hf O O O O O Hf Hf O O Hf O Hf O O O Hf O O O O Hf Hf O O Hf O O O O Hf Hf O O Hf Hf O O Hf O O Hf O O O Hf Hf O O O Hf O Hf O Hf O Ge Be Ge O O O O O O O Be O O O O Ge O O Ge O Ge Ge", "tags": "1110101011001010111000011000011000001001101011011110011011100010000111001111212221121112122211122121222212112221222121112112111221111221122122221111111111111111111111", "positions_angstrom": [[6.36, 9.608, 11.007], [0.126, 1.025, 10.688], [2.632, 10.482, 13.884], [9.895, 1.526, 6.355], [5.32, 4.518, 13.931], [2.95, 8.216, 5.633], [3.79, 2.132, 12.653], [3.954, 6.67, 9.058], [8.578, 2.14, 15.095], [0.348, 0.904, 12.32], [7.539, 0.433, 5.586], [5.524, 9.154, 5.558], [2.167, 9.06, 14.433], [8.316, 4.594, 7.998], [9.311, 9.666, 14.459], [4.426, 3.384, 8.881], [2.764, 4.481, 14.605], [6.983, 5.245, 8.758], [2.066, 2.642, 10.588], [0.412, 2.685, 6.898], [1.203, 8.597, 7.544], [1.874, 0.763, 8.522], [1.94, 2.366, 6.482], [7.619, 6.229, 12.589], [8.318, 5.207, 11.559], [10.326, 4.081, 6.333], [7.068, 9.426, 6.028], [8.041, 10.284, 8.628], [0.317, 2.795, 8.527], [5.518, 8.552, 10.126], [3.358, 3.112, 11.441], [9.375, 7.399, 7.578], [2.1, 6.208, 7.127], [9.219, 7.242, 5.961], [4.06, 9.236, 6.287], [2.875, 1.327, 7.332], [1.81, 0.223, 12.512], [3.12, 4.274, 8.552], [8.546, 5.795, 5.636], [3.874, 5.097, 13.535], [6.991, 8.981, 12.332], [1.636, 7.568, 6.354], [9.102, 8.105, 14.025], [5.764, 4.244, 8.527], [7.296, 5.145, 10.327], [5.016, 1.061, 12.857], [8.265, 1.59, 6.463], [5.114, 7.749, 8.774], [0.474, 6.72, 10.748], [4.606, 3.036, 10.43], [7.617, 10.149, 10.143], [0.289, 7.352, 5.428], [3.415, 0.221, 6.288], [9.737, 5.678, 10.966], [4.253, 10.41, 13.725], [9.588, 9.929, 8.292], [8.428, 3.849, 12.457], [5.489, 0.397, 11.464], [0.334, 2.348, 13.052], [7.849, 1.303, 8.042], [10.303, 8.498, 8.342], [2.657, 5.803, 8.602], [1.538, 5.979, 9.756], [7.112, 9.356, 7.66], [8.732, 4.411, 6.454], [4.313, 8.902, 7.839], [8.168, 8.371, 5.427], [1.08, 1.788, 9.586], [9.75, 10.49, 13.136], [10.466, 8.022, 9.88], [4.19, 2.051, 7.978], [7.878, 3.098, 5.962], [6.342, 8.62, 16.369], [3.888, 0.202, 19.687], [0.772, 3.92, 15.98], [0.985, 7.164, 12.197], [0.731, 4.127, 23.572], [4.825, 0.25, 17.038], [4.233, 4.128, 23.572], [0.732, 9.376, 23.573], [9.484, 1.718, 21.563], [4.054, 8.195, 16.23], [7.672, 5.69, 19.935], [7.733, 9.375, 23.572], [0.138, 9.959, 17.74], [2.246, 1.468, 19.365], [6.146, 4.411, 19.361], [4.234, 9.376, 23.573], [9.338, 6.844, 19.438], [5.983, 9.693, 21.753], [5.981, 1.72, 21.563], [9.484, 9.693, 21.752], [2.33, 2.698, 17.744], [0.811, 5.822, 19.838], [0.808, 4.371, 17.999], [2.482, 8.226, 23.143], [4.229, 6.936, 23.51], [7.727, 7.284, 16.93], [9.484, 2.976, 23.145], [7.8, 10.088, 15.117], [4.233, 5.561, 22.042], [7.735, 4.127, 23.573], [7.735, 6.934, 23.513], [4.234, 1.686, 23.52], [2.579, 2.818, 15.77], [2.482, 4.445, 21.754], [0.494, 3.014, 19.428], [6.842, 2.117, 16.772], [9.484, 4.44, 21.75], [5.983, 2.976, 23.146], [9.484, 8.225, 23.144], [6.314, 7.69, 14.648], [0.733, 6.934, 23.517], [4.234, 0.314, 22.047], [2.477, 6.972, 21.559], [2.675, 7.981, 19.045], [0.734, 1.685, 23.519], [9.413, 1.182, 17.632], [6.456, 3.272, 14.937], [3.656, 9.321, 18.066], [2.485, 1.723, 21.565], [7.824, 0.531, 19.98], [9.182, 2.006, 19.558], [2.483, 2.978, 23.147], [0.559, 0.439, 19.78], [4.194, 5.535, 19.913], [9.608, 3.553, 13.996], [5.984, 4.444, 21.755], [5.984, 6.969, 21.561], [6.721, 9.481, 19.429], [6.468, 4.873, 17.456], [7.398, 10.037, 17.522], [7.711, 3.192, 19.406], [7.734, 0.311, 22.045], [0.732, 5.563, 22.043], [8.058, 8.296, 19.805], [4.933, 2.764, 18.861], [7.733, 1.684, 23.515], [0.734, 0.313, 22.046], [4.616, 2.866, 16.001], [7.735, 5.56, 22.043], [9.486, 6.969, 21.561], [5.983, 8.226, 23.143], [2.484, 9.697, 21.756], [5.197, 1.892, 17.408], [1.293, 5.151, 14.956], [2.629, 6.32, 19.455], [10.317, 8.189, 18.351], [3.848, 6.709, 13.695], [6.411, 6.763, 8.353], [2.386, 5.488, 17.889], [2.036, 0.028, 17.742], [0.139, 5.226, 13.857], [3.303, 4.606, 12.087], [0.624, 6.678, 13.573], [1.482, 6.728, 15.062], [2.238, 1.129, 14.962], [8.037, 4.695, 15.269], [9.442, 5.362, 17.796], [2.998, 7.629, 14.926], [6.177, 1.784, 13.698], [10.227, 9.879, 15.779], [7.476, 7.709, 13.386], [5.48, 8.399, 18.291], [7.945, 5.562, 16.793], [8.122, 0.914, 16.376]]}, "structure_after_r2SCAN": {"cell_angstrom": [10.5, 10.5, 29.0], "elements": "Si O Si O O O O O O Si O O O O Si Si O Si O Si O O O O Si O Si Si O O Si O O Si Si Si O O O Si O Si O O O Si Si Si Si O O O O O O O O O O O Si Si O O Si O O Si O O O O Hf O O O O O O O O O O O Hf Hf Hf O Hf O O O O O Hf Hf O O Hf O Hf O O O Hf O O O O Hf Hf O O Hf O O O O Hf Hf O O Hf Hf O O Hf O O Hf O O O Hf Hf O O O Hf O Hf O Hf O Ge Be Ge O O O O O O O Be O O O O Ge O O Ge O Ge Ge", "tags": "1110101011001010111000011000011000001001101011011110011011100010000111001111212221121112122211122121222212112221222121112112111221111221122122221111111111111111111111", "positions_angstrom": [[6.367, 9.558, 10.98], [0.066, 0.993, 10.64], [2.567, 10.337, 13.774], [9.895, 1.526, 6.355], [5.196, 4.397, 13.913], [2.95, 8.216, 5.633], [3.739, 2.047, 12.623], [3.954, 6.67, 9.058], [8.492, 2.013, 15.049], [0.309, 0.809, 12.256], [7.539, 0.433, 5.586], [5.524, 9.154, 5.558], [2.062, 8.914, 14.274], [8.316, 4.594, 7.998], [9.267, 9.525, 14.352], [4.426, 3.384, 8.881], [2.631, 4.378, 14.53], [6.975, 5.255, 8.724], [2.028, 2.585, 10.58], [0.412, 2.685, 6.898], [1.203, 8.597, 7.544], [1.874, 0.763, 8.522], [1.94, 2.366, 6.482], [7.638, 6.059, 12.611], [8.325, 5.12, 11.488], [10.326, 4.081, 6.333], [7.068, 9.426, 6.028], [8.041, 10.284, 8.628], [0.317, 2.795, 8.527], [5.541, 8.499, 10.104], [3.328, 3.034, 11.405], [9.375, 7.399, 7.578], [2.1, 6.208, 7.127], [9.219, 7.242, 5.961], [4.06, 9.236, 6.287], [2.875, 1.327, 7.332], [1.777, 0.131, 12.396], [3.12, 4.274, 8.552], [8.546, 5.795, 5.636], [3.765, 4.988, 13.488], [6.996, 8.896, 12.293], [1.636, 7.568, 6.354], [9.076, 7.958, 13.934], [5.764, 4.244, 8.527], [7.263, 5.189, 10.295], [4.955, 0.962, 12.809], [8.265, 1.59, 6.463], [5.114, 7.733, 8.743], [0.449, 6.699, 10.72], [4.593, 2.983, 10.42], [7.622, 10.136, 10.145], [0.289, 7.352, 5.428], [3.415, 0.221, 6.288], [9.72, 5.641, 10.889], [4.19, 10.285, 13.64], [9.588, 9.929, 8.292], [8.439, 3.708, 12.295], [5.456, 0.321, 11.422], [0.297, 2.214, 13.061], [7.849, 1.303, 8.042], [10.303, 8.498, 8.342], [2.657, 5.803, 8.602], [1.54, 5.979, 9.752], [7.112, 9.356, 7.66], [8.732, 4.411, 6.454], [4.313, 8.902, 7.839], [8.168, 8.371, 5.427], [1.046, 1.759, 9.567], [9.721, 10.356, 13.042], [10.453, 8.02, 9.878], [4.19, 2.051, 7.978], [7.878, 3.098, 5.962], [6.166, 8.444, 16.255], [3.732, -0.069, 19.565], [0.598, 3.763, 15.833], [0.913, 7.122, 12.19], [0.55, 3.833, 23.42], [4.686, -0.03, 16.891], [4.051, 3.833, 23.42], [0.551, 9.082, 23.42], [9.303, 1.424, 21.411], [3.905, 8.011, 16.113], [7.471, 5.42, 19.774], [7.551, 9.081, 23.42], [-0.019, 9.725, 17.653], [2.072, 1.23, 19.209], [5.951, 4.153, 19.191], [4.052, 9.082, 23.42], [9.112, 6.621, 19.296], [5.802, 9.399, 21.6], [5.8, 1.426, 21.411], [9.302, 9.399, 21.6], [2.128, 2.46, 17.58], [0.631, 5.546, 19.693], [0.622, 4.125, 17.865], [2.3, 7.931, 22.991], [4.048, 6.642, 23.358], [7.538, 7.072, 16.888], [9.302, 2.682, 22.993], [7.747, 9.937, 14.982], [4.052, 5.267, 21.89], [7.554, 3.832, 23.421], [7.554, 6.64, 23.361], [4.053, 1.392, 23.367], [2.414, 2.666, 15.62], [2.301, 4.151, 21.602], [0.336, 2.751, 19.3], [6.674, 1.865, 16.664], [9.302, 4.146, 21.598], [5.802, 2.682, 22.994], [9.302, 7.931, 22.992], [6.251, 7.53, 14.541], [0.552, 6.64, 23.364], [4.053, 0.02, 21.895], [2.296, 6.677, 21.407], [2.495, 7.708, 18.9], [0.552, 1.391, 23.366], [9.264, 0.954, 17.526], [6.317, 3.149, 14.919], [3.484, 9.062, 17.955], [2.303, 1.429, 21.412], [7.674, 0.28, 19.84], [9.001, 1.773, 19.428], [2.302, 2.684, 22.995], [0.392, 0.182, 19.645], [4.0, 5.248, 19.762], [9.509, 3.426, 13.917], [5.803, 4.149, 21.602], [5.802, 6.675, 21.408], [6.531, 9.266, 19.284], [6.299, 4.582, 17.266], [7.249, 9.81, 17.39], [7.516, 2.933, 19.262], [7.553, 0.017, 21.893], [0.551, 5.269, 21.891], [7.831, 8.049, 19.721], [4.736, 2.499, 18.709], [7.552, 1.39, 23.362], [0.553, 0.019, 21.894], [4.443, 2.646, 15.892], [7.554, 5.266, 21.891], [9.305, 6.674, 21.409], [5.802, 7.932, 22.99], [2.303, 9.403, 21.603], [5.02, 1.622, 17.256], [1.149, 5.031, 14.85], [2.436, 6.046, 19.312], [10.129, 7.953, 18.239], [3.744, 6.597, 13.612], [6.399, 6.757, 8.282], [2.208, 5.224, 17.74], [1.882, -0.212, 17.634], [-0.0, 5.126, 13.759], [3.231, 4.525, 12.028], [0.452, 6.598, 13.522], [1.33, 6.607, 15.007], [2.152, 0.935, 14.888], [7.912, 4.545, 15.144], [9.26, 5.126, 17.677], [2.842, 7.482, 14.808], [6.113, 1.67, 13.664], [10.162, 9.702, 15.686], [7.442, 7.578, 13.307], [5.31, 8.157, 18.172], [7.776, 5.369, 16.68], [7.999, 0.734, 16.244]]}, "run_times": ["melt and quench of 2 cells with the learned potential PET-MAD, 64 runs (166 atoms): 2,776 to 7,722 s each on 4 vCPUs (AMD EPYC, Intel Xeon).", "r²SCAN relaxation, 128 runs (166 atoms): 108 to 814 s each on 16 vCPUs (AMD EPYC, Intel Xeon).", "HSE06 single point, 4 runs (166 atoms): 473 to 689 s each on 16 vCPUs (AMD EPYC)."]}